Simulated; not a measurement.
{"material": "amorphous Ge₄₃Sb₂₅Se₃₂", "nominal_atomic_percent": {"Ge": 43.0, "Sb": 25.0, "Se": 32.0}, "how_its_cells_were_made": "A learned potential (a NEP) cooled 6 melts of about 100 atoms (starting temperature 1200 K) at 0.7 K/ps, under 0.3 GPa, and another, PET-MAD, annealed them. VASP, in r²SCAN+rVV10 without spin, then relaxed each glass's atoms and volume at 0 K. The melts were cooled under a load, which was chosen to bring six trial glasses near their measured densities. So fast a quench leaves more disorder than a real glass has, and the composition may really crystallise or unmix.", "cell": "Number 3 of 6. One cell's values scatter about the glass's.", "atoms_in_the_cell": {"Ge": 42, "Sb": 24, "Se": 31}, "structure": {"method": "A learned potential's quench, last relaxed in r²SCAN+rVV10 by our DFT code.", "cubic_cell_side_angstrom": 13.779, "positions_angstrom": {"Ge": [[12.5, 13.62, 6.22], [0.9, 1.41, 2.33], [8.57, 5.84, 3.0], [13.11, 10.07, 4.0], [10.19, 5.53, 9.31], [7.91, 2.35, 9.73], [2.15, 13.22, 13.66], [3.07, 8.34, 3.59], [0.97, 6.48, 8.73], [4.14, 2.73, 1.63], [3.76, 12.21, 9.71], [0.14, 2.57, 10.85], [1.34, 13.64, 6.55], [3.16, 1.55, 5.99], [5.46, 1.03, 6.86], [7.7, 2.04, 13.61], [11.55, 1.09, 4.16], [8.51, 6.27, 7.63], [6.27, 3.03, 8.07], [11.08, 6.38, 4.55], [7.39, 12.22, 0.86], [5.56, 12.33, 4.36], [9.34, 11.17, 3.91], [11.75, 1.63, 10.04], [4.94, 4.86, 9.09], [12.24, 4.49, 2.92], [6.75, 0.77, 4.71], [12.22, 6.48, 8.24], [12.89, 7.8, 0.33], [11.51, 8.75, 7.36], [7.84, 4.18, 6.56], [4.54, 8.05, 5.68], [5.8, 12.96, 8.49], [7.16, 10.65, 5.03], [2.54, 4.61, 8.31], [5.03, 9.02, 2.22], [2.35, 9.92, 7.63], [4.61, 5.55, 4.9], [6.52, 8.13, 0.47], [10.11, 3.09, 8.95], [12.21, 9.76, 1.73], [11.71, 4.22, 13.32]], "Sb": [[9.21, 6.25, 11.68], [1.47, 6.24, 3.16], [7.8, 13.5, 10.25], [10.34, 1.96, 0.38], [4.19, 1.8, 10.95], [2.03, 2.08, 12.74], [11.32, 11.19, 5.78], [9.98, 2.57, 6.32], [11.99, 12.22, 0.6], [7.44, 8.34, 10.69], [4.68, 4.52, 11.72], [6.74, 10.5, 7.64], [1.24, 13.09, 9.2], [3.07, 11.69, 5.69], [1.18, 9.57, 11.6], [1.86, 10.69, 3.3], [9.76, 9.0, 2.37], [4.88, 11.69, 1.88], [6.1, 0.12, 12.58], [1.43, 6.54, 0.28], [9.39, 11.54, 8.18], [7.47, 3.98, 11.79], [6.12, 7.24, 8.35], [8.49, 9.86, 13.78]], "Se": [[9.86, 3.55, 2.73], [3.89, 9.79, 9.4], [1.99, 7.05, 10.75], [2.26, 9.04, 0.16], [0.3, 10.71, 8.56], [2.75, 4.07, 5.9], [3.97, 5.15, 2.57], [13.12, 7.78, 4.71], [9.51, 7.9, 6.11], [10.37, 9.47, 9.41], [6.61, 8.45, 4.09], [3.33, 1.18, 3.58], [13.58, 2.56, 4.28], [1.9, 7.74, 6.81], [11.11, 6.24, 0.79], [6.67, 4.36, 4.49], [7.29, 5.9, 0.87], [6.57, 2.41, 1.9], [13.15, 13.12, 2.8], [0.14, 12.25, 12.59], [5.33, 7.91, 12.19], [8.6, 0.25, 6.39], [3.78, 11.98, 12.12], [13.58, 3.66, 0.94], [11.87, 13.47, 8.61], [1.04, 2.74, 8.61], [12.07, 4.95, 6.38], [10.7, 0.48, 11.82], [12.87, 4.76, 11.3], [9.0, 13.07, 2.49], [12.47, 8.71, 11.95]]}}, "density": {"method": "The volume that VASP's r²SCAN+rVV10 gave after the learned potential's quench.", "known_error": "It was about 4% under the measured density in 32 chalcogenide glasses and films.", "g_per_cm3": 5.34}, "thermal_conductivity": {"method": "Calculated by the harmonic theory of Allen and Feldman, in r²SCAN+rVV10 without spin, by our plane-wave PAW DFT code. That relaxed the cell's atoms again at its volume, to 0.003 eV/Å, and found its force constants by perturbation theory, at 300 eV and Γ. They were interpolated to 4×4×4 wavevectors, with the long-ranged forces of the Born charges. A mode's diffusivity sums its couplings to the others by the heat flux, and we gave that sum's delta function a Gaussian's standard deviation of 0.41 meV, which is four spacings of the lower half of the modes. The modes have Bose–Einstein statistics, and the structure is frozen at every temperature. Anharmonicity, the long free paths of sound waves, any electrons' heat and a film's interfaces are left out.", "known_error": "It usually reads low, and it failed its check on changes. For about 35 chalcogenide glasses and films at room temperature, it gave a median of about 0.75 of the measured value, and 0.6 to 1.15 for eight in ten. Most bulk selenides read about 0.7, as did Ge₂Sb₂Te₅, the best-measured film, while one laboratory's films and two Te-rich glasses mostly read high. It followed the changes among bulk Ge–Ga–Se glasses, but among like tellurides it did worse than assuming none. Other temperatures are unchecked, and many such glasses soften or crystallise below 600 K.", "at_300_k_w_per_m_k": 0.198, "along_x_y_and_z_at_300_k_w_per_m_k": [0.213, 0.187, 0.195], "by_temperature_w_per_m_k": {"100 K": 0.179, "150 K": 0.19, "200 K": 0.195, "250 K": 0.197, "300 K": 0.198, "400 K": 0.2, "500 K": 0.2, "600 K": 0.201}}, "dielectric_response": {"method": "Perturbation theory in r²SCAN+rVV10 by our DFT code, on one shifted k-point, with the ions' part from the harmonic modes at Γ. One soft mode can dominate that part in a cell.", "known_error": "These weren't checked against measurements, and defect levels in a quenched cell's gap can inflate them. In 99 chalcogenide cells the electronic constant was a median 6% above that of a method in VASP, and the static one 9%. In this cell, the program warned that the k-points may be too few for this response.", "electronic_dielectric_constant": 21.1, "static_dielectric_constant": 35.6, "mean_born_charges_e": {"Ge": 1.45, "Sb": 0.87, "Se": -2.64}}, "run_times": ["r²SCAN+rVV10 relaxation, perturbation theory with a field and Allen–Feldman sums in our DFT code (97 atoms): 935 s on 16 vCPUs (AMD EPYC)."]}